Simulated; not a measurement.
{"formula": "CrNiPt2", "space_group": "Pmmm", "property": "altermagnetism and spin splitting", "method": {"name": "r²SCAN", "program": "dft", "known_error": "Its classing of a given order agreed with a second analysis for all 137 antiferromagnets in our tests, so it is as sure as the calculated order and structure."}, "notes": ["In the calculated order, spins are opposed in all of the Cr–Ni pairs at 2.72 Å and in all of the Cr–Cr pairs at 2.73 Å. The real crystal's pattern can be another.", "The values leave out spin–orbit coupling.", "The remaining notes are on the crystal's structure and ground state.", "r²SCAN puts the magnetic metals Cr, Fe and Co too low in energy beside many of their compounds, so one that has been made can seem unstable, most of all where that element is among its competing phases.", "r²SCAN can give a metal moments that are too large, or that the real one lacks, and can choose the wrong order."], "values": {"is_altermagnet": false, "largest_spin_moment_within_a_sphere_μB": 2.92}, "structure": {"cell": {"a": 2.734, "b": 3.68, "c": 5.431}, "sites": [["Cr", "1a", 0, 0, 0], ["Ni", "1c", 0, 0, 0.5], ["Pt", "2t", 0.5, 0.5, 0.2534]], "relaxed_in": "r²SCAN", "starting_structure": "a calculated one from the Alexandria database"}, "ground_state": {"method": "r²SCAN", "program": "dft", "energy_above_hull_meV_per_atom": 22, "magnetic_order": "antiferromagnetic"}, "notes_on_the_results": {"notes": ["It isn't an altermagnet, since a translation takes one spin's atoms to the other's, which makes the two spins' bands the same at every k-point. None of the orders that were searched is one."]}}